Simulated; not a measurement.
{"formula": "Y2MnCo3", "space_group": "P6_3/mmc", "property": "magnetic ground state among collinear orders", "method": {"name": "r²SCAN", "program": "dft", "known_error": "On metals of V to Ni other than oxides and halides in our tests, it told rightly whether a magnet has a net moment or is an antiferromagnet in 82 of 96, made strong magnets' net moments 14% too large on average, and gave moments to 13 of 22 that have no magnetic order. Its competing phases and elements may have used any of our builds. Put on one zero, their energies agreed within 0.13 meV per atom in nine of ten, but about one magnetic run in fifty ended in another state."}, "notes": ["The moments are spins alone, and a site's is that within a sphere whose radius is about 0.4 of its atom's shortest bond.", "Moments that are too large can reverse the polarisation's sign, as they do in iron.", "r²SCAN puts the magnetic metals Cr, Fe and Co too low in energy beside many of their compounds, so one that has been made can seem unstable, most of all where that element is among its competing phases.", "In our tests r²SCAN made most magnetic metals' net moments too large, a few by over half. A weak moment can be several times too large, and even a large one may not be real."], "caution": "Some of these results are doubtful; see the notes after them.", "values": {"magnetic_order": "ferromagnetic", "kind_of_order_is_decided_in_this_method": true, "net_moment_μB_per_formula_unit": 6.83, "magnetisation_T": 0.81, "site_moments_μB": {"Y": -0.36, "Mn": 3.44, "Co": 1.77}, "spin_polarisation_at_fermi_level_percent": -37, "list_of_orders": [{"order": "parallel spins", "energy_meV_per_magnetic_atom": 0}, {"order": "spins opposed in none of the Co–Co pairs at 2.56 Å, none at 2.57 Å, half of the Co–Mn pairs at 2.62 Å and none of the Co–Co pairs at 4.57 Å", "energy_meV_per_magnetic_atom": 46}, {"order": "spins opposed in none of the Co–Co pairs at 2.56 Å, none at 2.57 Å, half of the Co–Mn pairs at 2.62 Å and all of the Co–Co pairs at 4.57 Å", "energy_meV_per_magnetic_atom": 49}, {"order": "Co opposed to Mn (spins opposed in none of the Co–Co pairs at 2.56 Å, none at 2.57 Å, all of the Co–Mn pairs at 2.62 Å and none of the Co–Co pairs at 4.57 Å) (1.4 μB on Co)", "energy_meV_per_magnetic_atom": 67}]}, "structure": {"cell": {"a": 5.13, "c": 8.647}, "sites": [["Y", "4f", "1/3", "2/3", 0.0665], ["Mn", "2a", 0, 0, 0], ["Co", "6h", 0.8327, 0.6654, 0.25]], "relaxed_in": "r²SCAN", "starting_structure": "a calculated one from the Alexandria database"}, "ground_state": {"method": "r²SCAN", "program": "dft", "energy_above_hull_meV_per_atom": 74}, "notes_on_the_results": {"notes": ["By their coarse meshes of k-points, the list's energies can be several meV off.", "The polarisation is averaged over about 0.1 eV, and is negative since it favours the minority spin.", "The opposed moments on Y are too small to count in the order's name, and over 0.5 μB they would make it ferrimagnetic.", "This is the lowest state found from ten collinear starts. The list's distances and energies, per Mn or Co atom, are from rougher runs with fewer k-points, on the structure relaxed from parallel spins. With the two compared states relaxed and with the full k-points, the best other state lies 41 meV per Mn or Co atom higher. The list leaves out further states, from +106 up."]}}